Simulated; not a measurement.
{"formula": "YInGeS4", "space_group": "P2_1", "property": "refractive index and optical absorption", "method": {"name": "r²SCAN+rVV10 by independent particles, moved to HSE06's gap, without excitons, local fields, phonons or spin–orbit coupling", "program": "dft", "known_error": "In our tests on 54 crystals with direct gaps over 1.2 eV, it missed the refractive index measured below the gap by 3% on average, while Abbe numbers were about a quarter too high, and absorption near the edge was often only half the measured."}, "notes": ["The onsets share the error of HSE06's gap. In our tests on 150 semiconductors to which it gave 1 to 4 eV, HSE06 missed the measured gap by 0.3 eV on average, and was up to about 1 eV too narrow in ionic ones.", "Coordinates of k are in the reciprocal axes of the conventional cell.", "The remaining notes are on the crystal's structure and ground state.", "The gap in r²SCAN+rVV10 is typically 20 to 30% too narrow, by our tests."], "values": {"refractive_index_at_long_wavelengths": 2.57, "electronic_permittivity": 6.63, "refractive_index_at_589_nm": 2.8, "refractive_index_at_589_nm_by_polarisation": {"along b": 2.7, "nearly perpendicular to the bc plane": 2.75, "at 8° from c": 2.93}, "birefringence_at_long_wavelengths": 0.138, "birefringence_at_589_nm": 0.233, "abbe_number": null, "onset_of_direct_absorption_at_1_per_μm_eV": 2.49, "onset_above_band_gap_eV": 0.35, "onset_of_direct_absorption_at_10_per_μm_eV": 3.1, "direct_absorption_at_589_nm_per_μm": 0, "efficiency_of_an_ideal_solar_cell_0.5_μm_thick_by_direct_absorption_percent": 12.1}, "structure": {"cell": {"a": 6.434, "b": 6.637, "c": 8.433, "beta": 108.14}, "sites": [["Y", "2a", 0.2287, 0, 0.0527], ["In", "2a", 0.2756, -0.03, 0.5702], ["Ge", "2a", 0.2192, 0.5314, 0.8194], ["S", "2a", 0.0109, 0.2612, 0.7916], ["S", "2a", 0.0276, 0.275, 0.224], ["S", "2a", 0.424, 0.5431, 0.6539], ["S", "2a", 0.4347, 0.5927, 0.0781]], "relaxed_in": "r²SCAN+rVV10", "starting_structure": "a calculated one from the Open Quantum Materials Database"}, "ground_state": {"method": "r²SCAN+rVV10", "program": "dft", "energy_above_hull_meV_per_atom": 113, "magnetic_order": "none"}, "notes_on_the_results": {"notes": ["Every transition is moved up by 0.50 eV, which makes the least direct gap 2.19 eV, as in HSE06. The band gap in HSE06 is 2.15 eV, and without phonons nothing is absorbed between the two.", "The transition across r²SCAN+rVV10's least direct gap, at the zone-boundary point k = (0, 0, 0.5), is forbidden or nearly so: its Kane energy 2|p|²/m is under 0.01 eV. The first transition at that point whose mean Kane energy is 1 eV or more lies 0.92 eV higher.", "Direct absorption that is under 1 per μm, but can still matter in a thick piece, begins at the least direct gap of 2.19 eV.", "Some polarisation reaches 1 per μm at 2.28 eV, and at 2.99 eV all of them do, a spread of 0.71 eV. The first polarisation lies at 32° from c and the last along b, 90° apart.", "Up to 9 eV, the mean ε₂, smoothed by 0.1 eV, has a peak of 10 at 5.7 eV.", "The mean index rises by 0.2105 from 656 to 486 nm, for an Abbe number of 8.5, which doesn't count, since the crystal absorbs at or near those wavelengths.", "Sunlight (AM1.5G) offers 11.6 mA/cm² above the band gap of 2.15 eV, of which a film 500 nm thick on a mirror, with no reflection at its front, absorbs 7.2. With only the radiative loss of a perfect absorber with that gap, a film's efficiency would be 12.1%."]}, "run_times": {"this_property": ["HSE06 single point with band energies (14 atoms, 30 k-points, bands at 6 k-points): 24 s on 16 vCPUs (AMD EPYC).", "r²SCAN+rVV10 single point with independent-particle optics (14 atoms, 60 k-points, 135 bands, k·p interpolation between the k-points): 94 s on 4 vCPUs (AMD EPYC).", "r²SCAN+rVV10 single point with independent-particle optics (14 atoms, 60 k-points, 1 k-point for the optics, 35 empty bands): 56 s on 4 vCPUs (AMD EPYC).", "Together these used 16 vCPU-minutes."]}}